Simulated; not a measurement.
{"material": "amorphous Ti₆₅Zr₃₅ oxide", "nominal_atomic_percent": {"O": 66.67, "Ti": 21.67, "Zr": 11.67}, "how_its_cells_were_made": "The learned potential PET-MAD-S 1.6 cooled 6 melts of about 102 atoms (starting temperature 3200 to 4000 K) at 70 to 87 K/ps, with its pressure corrected to DFT's, to 45% of their starting temperature, and then to 300 K in a few ps. VASP, in r²SCAN+rVV10 without spin, then relaxed each glass's atoms and volume at 0 K. Springs kept the hot anions from pairing. So fast a quench leaves more disorder than a real glass has, and the composition may really crystallise or unmix.", "cell": "Number 5 of 5. One cell's values scatter about the glass's.", "atoms_in_the_cell": {"O": 68, "Ti": 22, "Zr": 12}, "structure": {"method": "A learned potential's quench, last relaxed in r²SCAN+rVV10 by our DFT code.", "cubic_cell_side_angstrom": 10.709, "positions_angstrom": {"O": [[6.0, 5.69, 6.67], [5.08, 9.43, 9.44], [8.39, 10.58, 9.91], [4.74, 8.3, 6.86], [7.85, 2.37, 2.17], [1.27, 10.12, 3.2], [9.81, 9.53, 4.35], [6.07, 6.64, 9.03], [9.34, 2.19, 4.31], [6.94, 7.91, 5.14], [8.21, 8.1, 9.69], [2.85, 9.71, 5.45], [3.73, 1.58, 5.89], [0.3, 2.5, 0.74], [3.17, 4.31, 8.64], [3.49, 7.85, 0.55], [8.97, 8.12, 6.96], [1.56, 4.57, 5.06], [5.39, 6.52, 3.65], [0.92, 2.26, 3.2], [4.7, 9.59, 3.35], [5.21, 2.33, 0.45], [9.82, 5.88, 4.8], [6.21, 10.68, 0.67], [7.05, 4.09, 4.58], [8.13, 6.21, 2.73], [0.39, 4.4, 9.53], [2.38, 5.14, 0.23], [3.52, 0.13, 0.85], [1.36, 5.28, 2.59], [9.16, 3.75, 6.85], [9.33, 5.84, 8.32], [0.84, 9.02, 0.96], [7.51, 1.88, 6.03], [0.81, 8.24, 5.95], [5.1, 3.5, 7.36], [5.71, 10.42, 5.71], [5.9, 4.25, 2.0], [3.5, 6.56, 5.48], [0.76, 0.95, 5.55], [7.08, 9.67, 7.64], [1.94, 2.83, 6.96], [1.28, 0.43, 10.39], [9.19, 10.64, 6.83], [3.23, 2.01, 9.52], [5.56, 1.66, 3.87], [1.31, 7.32, 9.84], [0.04, 7.57, 2.81], [6.02, 7.92, 0.74], [3.17, 1.25, 3.39], [2.82, 2.85, 1.33], [2.56, 9.26, 8.41], [8.53, 9.1, 1.72], [5.18, 4.51, 10.08], [7.64, 0.07, 3.88], [1.36, 6.26, 7.39], [3.64, 6.67, 8.66], [2.9, 7.17, 2.93], [10.56, 9.74, 8.91], [10.19, 2.05, 8.36], [7.4, 4.21, 8.7], [3.67, 3.93, 3.83], [8.74, 2.77, 10.24], [10.14, 0.51, 1.7], [4.91, 0.89, 8.31], [10.53, 5.96, 0.84], [9.86, 4.12, 2.29], [7.83, 5.39, 0.23]], "Ti": [[4.78, 7.76, 9.94], [5.42, 7.06, 5.64], [3.56, 3.53, 10.43], [3.53, 2.39, 7.63], [1.77, 5.69, 9.11], [2.67, 5.48, 4.05], [7.41, 9.36, 0.38], [8.83, 9.36, 8.36], [10.2, 9.36, 2.49], [7.42, 1.8, 3.96], [6.72, 5.29, 3.26], [4.9, 5.19, 8.36], [5.37, 10.04, 7.5], [4.74, 0.54, 10.38], [9.83, 2.3, 2.53], [9.46, 3.82, 8.75], [4.22, 0.14, 4.63], [7.87, 6.27, 9.41], [0.66, 4.36, 0.98], [9.92, 5.9, 2.98], [1.37, 9.34, 9.78], [0.94, 9.92, 4.97]], "Zr": [[7.04, 3.74, 6.6], [1.71, 0.96, 1.72], [7.84, 9.62, 5.5], [2.13, 2.58, 4.91], [9.7, 1.76, 6.34], [4.54, 2.63, 2.5], [4.64, 7.99, 2.33], [10.25, 6.65, 6.53], [2.66, 7.94, 6.85], [1.55, 7.11, 1.31], [7.0, 3.57, 0.24], [10.06, 1.05, 10.15]]}}, "density": {"method": "The volume that VASP's r²SCAN+rVV10 gave after the learned potential's quench.", "known_error": "It was 4% from the measured density (root mean square) in 45 oxide glasses and dense films.", "g_per_cm3": 4.37}, "thermal_conductivity": {"method": "Calculated by the harmonic theory of Allen and Feldman, in r²SCAN+rVV10 without spin, by our plane-wave PAW DFT code. That relaxed the cell's atoms again at its volume, to 0.003 eV/Å, and found its force constants by perturbation theory, at 500 eV and Γ. They were interpolated to 4×4×4 wavevectors, with the long-ranged forces of the Born charges. A mode's diffusivity sums its couplings to the others by the heat flux, and we gave that sum's delta function a Gaussian's standard deviation of 1.2 meV, which is four spacings of the lower half of the modes. The modes have Bose–Einstein statistics, and the structure is frozen at every temperature. Anharmonicity, the long free paths of sound waves, any electrons' heat and a film's interfaces are left out.", "known_error": "It usually reads low, and it failed its check on films. For about 55 bulk oxide glasses at room temperature, it gave a median 0.8 of the measured value, and 0.65 to 1.1 for eight in ten. About a quarter of those were measured as diffusivities, which we multiplied by our own heat capacities. For 19 oxide and nitride films the median was 0.8 too, but that range was 0.5 to 1.6, and it predicted the changes between one laboratory's films no better than assuming none. In–Zn and In–Ga–Zn oxides read 0.45 to 0.75, and no oxide of Hf or Zr could be checked. Other temperatures are nearly unchecked, and the cold values can be much lower still, as Si₃N₄'s was at 100 K.", "at_300_k_w_per_m_k": 1.09, "along_x_y_and_z_at_300_k_w_per_m_k": [1.09, 1.08, 1.1], "by_temperature_w_per_m_k": {"100 K": 0.487, "150 K": 0.715, "200 K": 0.882, "250 K": 1.0, "300 K": 1.09, "400 K": 1.2, "500 K": 1.26, "600 K": 1.3}}, "dielectric_response": {"method": "Perturbation theory in r²SCAN+rVV10 by our DFT code, on a shifted 2×2×2 mesh, with the ions' part from the harmonic modes at Γ. One soft mode can dominate that part in a cell.", "known_error": "These weren't themselves checked against measurements. In 356 oxide cells both constants were a median 2% above those of a method in VASP, whose static constant erred by about 25% against measured oxides. That one was 1.6 to 1.8 times too high for five of nine films with much La or Zr, and only 0.4 to 0.6 of the four highest measured constants, those of Nb₂O₅, SrTa₂O₆, LaLuO₃ and a bismuth borate.", "electronic_dielectric_constant": 5.1, "static_dielectric_constant": 25.4, "mean_born_charges_e": {"O": -2.6, "Ti": 5.11, "Zr": 5.36}}, "notes_on_the_results": {"remarks": ["One melt gave no relaxation. The relaxation stalled."]}, "run_times": ["r²SCAN+rVV10 relaxation, perturbation theory with a field and Allen–Feldman sums in our DFT code (102 atoms): 544 s on 16 vCPUs (AMD EPYC)."]}